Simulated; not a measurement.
{"formula": "CrNiRuGa", "space_group": "F-43m", "property": "Mössbauer parameters", "of": {"nucleus": "99Ru"}, "method": {"name": "r²SCAN", "program": "dft", "known_error": "In our tests its isomer shifts missed 11 measured ones by 0.06 mm/s on average, of a range of 1.9."}, "notes": ["The parameters are for atoms at rest. Velocities are for the γ ray of 89.4 keV.", "The hyperfine field rests on the calculated magnetic order, leaves out its orbital and dipolar parts, which can be as large, and isn't given as a value. In our tests on two oxides, with parallel spins, it was 0.9 and 2.9 times the measured one.", "The isomer shift is against Ru metal, from the density at the nucleus by a straight line that is fitted to the measured shifts of 11 sites. Four of those are complex ions, which we calculated in salts of our own choice.", "The remaining notes are on the crystal's structure and ground state.", "r²SCAN puts the magnetic metals Cr, Fe and Co too low in energy beside many of their compounds, so one that has been made can seem unstable, most of all where that element is among its competing phases.", "r²SCAN can give a metal moments that are too large, or that the real one lacks, and can choose the wrong order."], "structure": {"cell": {"a": 5.877}, "sites": [["Cr", "4a", 0, 0, 0], ["Ni", "4c", 0.25, 0.25, 0.25], ["Ru", "4d", 0.75, 0.75, 0.75], ["Ga", "4b", 0.5, 0.5, 0.5]], "relaxed_in": "r²SCAN", "starting_structure": "a calculated one from the Open Quantum Materials Database"}, "values": {"sites": {"Ru": {"isomer_shift_mm_per_s": -0.27, "quadrupole_coupling_mm_per_s": 0, "contact_hyperfine_field_T": null}}}, "ground_state": {"method": "r²SCAN", "program": "dft", "energy_above_hull_meV_per_atom": 29, "magnetic_order": "ferromagnetic"}, "notes_on_the_results": {"notes": ["At Ru the calculation gives a contact hyperfine field of −2.4 T, counted as positive along the crystal's net spin moment.", "By Löwdin's projections, Ru's d orbitals hold 7.51 electrons. These counts move charge from anions to cations, so they compare only between sites with like neighbours, and to about 0.03 electron."]}, "run_times": {"this_property": ["r²SCAN single point with electric field gradients (4 atoms, 27×27×27 k-mesh, spin-polarised): 56 s on 16 vCPUs (AMD EPYC).", "r²SCAN single point with electric field gradients (4 atoms, 20×20×20 k-mesh, spin-polarised): 46 s on 4 vCPUs (AMD EPYC).", "r²SCAN single point (4 atoms, 16×16×16 k-mesh, spin-polarised): 37 s on 4 vCPUs (AMD EPYC).", "Together these used 20 vCPU-minutes."]}}